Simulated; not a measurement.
{"formula": "MgZnMn4S8", "space_group": "C2/m", "property": "magnetic ground state among collinear orders", "method": {"name": "r²SCAN", "program": "dft", "known_error": "On metals of V to Ni other than oxides and halides in our tests, it told rightly whether a magnet has a net moment or is an antiferromagnet in 82 of 96, made strong magnets' net moments 14% too large on average, and gave moments to 13 of 22 that have no magnetic order. Its competing phases and elements may have used any of our builds. Put on one zero, their energies agreed within 0.13 meV per atom in nine of ten, but about one magnetic run in fifty ended in another state."}, "notes": ["The moments are spins alone, and a site's is that within a sphere whose radius is about 0.4 of its atom's shortest bond.", "A label such as Mn1 counts that element's sites, in the structure's order.", "Plain r²SCAN's moments in the antiferromagnetic metals that we tested were about right where the measured ones are large, but 1 to 2 μB too high where those are about 2 μB or less. Plain r²SCAN also gives moments, small or large, to many metals that have no magnetic order."], "caution": "Some of these results are doubtful; see the notes after them.", "structure": {"cell": {"a": 12.511, "b": 7.041, "c": 7.297, "beta": 126.1}, "sites": [["Mg", "2a", 0, 0, 0], ["Zn", "2c", 0, 0, 0.5], ["Mn", "2b", 0, 0.5, 0], ["Mn", "2d", 0, 0.5, 0.5], ["Mn", "4e", 0.25, 0.25, 0], ["S", "4i", 0.2476, 0, 0.7771], ["S", "4i", 0.2512, 0, 0.222], ["S", "8j", 0.0151, 0.2498, 0.7639]], "relaxed_in": "r²SCAN", "starting_structure": "a calculated one from the Materials Project"}, "values": {"magnetic_order": "antiferromagnetic", "kind_of_order_is_decided_in_this_method": true, "net_moment_μB_per_formula_unit": 0.0, "site_moments_μB": {"Mn1": [4.24, -4.24], "Mn2": [4.25, -4.25], "Mn3": [3.1, -3.1], "S1": [0.1, -0.1], "S2": [0.1, -0.1, 0.08, -0.08], "S3": [0.04, -0.04]}, "list_of_orders": [{"order": "the ground state's order (spins opposed in none of the Mn3–Mn3 pairs at 3.53 Å, half of the Mn2–Mn3 pairs at 3.57 Å, half of the Mn1–Mn3 pairs at 3.59 Å and all of the Mn1–Mn2 pairs at 3.65 Å)", "energy_meV_per_magnetic_atom": -17.6}, {"order": "spins opposed in none of the Mn3–Mn3 pairs at 3.53 Å, all of the Mn2–Mn3 pairs at 3.57 Å, none of the Mn1–Mn3 pairs at 3.59 Å and all of the Mn1–Mn2 pairs at 3.65 Å", "energy_meV_per_magnetic_atom": -13.4}, {"order": "spins opposed in none of the Mn3–Mn3 pairs at 3.53 Å, half of the Mn2–Mn3 pairs at 3.57 Å, half of the Mn1–Mn3 pairs at 3.59 Å and none of the Mn1–Mn2 pairs at 3.65 Å", "energy_meV_per_magnetic_atom": -11.8}, {"order": "parallel spins", "energy_meV_per_magnetic_atom": 0}, {"order": "spins opposed in all of the Mn3–Mn3 pairs at 3.53 Å, half of the Mn2–Mn3 pairs at 3.57 Å, half of the Mn1–Mn3 pairs at 3.59 Å and all of the Mn1–Mn2 pairs at 3.65 Å", "energy_meV_per_magnetic_atom": 1.3}]}, "ground_state": {"method": "r²SCAN", "program": "dft", "energy_above_hull_meV_per_atom": 80}, "notes_on_the_results": {"notes": ["By their coarse meshes of k-points, the list's energies can be several meV off.", "Another structure of this formula, one from the Materials Project in space group I-4m2, lies 38 meV per atom below the crystal.", "Spins are parallel out to 3.52 Å, and opposed in half of the Mn2–Mn3 pairs at 3.57 Å and in half of the Mn1–Mn3 pairs at 3.59 Å. The spins form (1 0 −1) layers 1.8 Å apart, two up and two down.", "This is the lowest state found from 14 collinear starts. The list's distances and energies, per Mn, are from rougher runs with fewer k-points, on the structure relaxed from parallel spins. With the two compared states relaxed and with the full k-points, this state lies 22 meV per Mn below parallel spins. The list leaves out further states, from −10.3 up.", "In its magnetic order, a distortion shifts atoms by up to 0.09 Å, which is averaged out in the structure that is given. Before that averaging, Mn1 has 6 S (3 at 2.53, 2 at 2.57 and 1 at 2.60 Å); Mn2 has 6 S (1 at 2.50, 2 at 2.52 and 3 at 2.55 Å).", "The ground state's bands, in r²SCAN, touch or overlap only slightly, and that functional can close a real gap."]}}